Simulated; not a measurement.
{"guest": "H", "face": "RhAl(110)", "about": "H on the face and between the atoms under it. That bears on whether it gathers at the face of a growing film of RhAl, or is buried in it. The face was cut from the crystal with a = 2.99 Å, with Al and Rh outermost.", "coverage": "1 H atom in the cell, or 1.3 on each nm²", "method": "Plane-wave PAW DFT in VASP 6.6.1, with its usual datasets at 450 eV. rev-vdW-DF2 made the structures, from the proposals of the learned potential PET-MAD. RPBE, BEEF-vdW and r²SCAN+rVV10 are single points on those, with all lengths scaled to each one's own lattice. The face is an ideal one, in a small cell with no other defect, and energies are electronic unless they say otherwise. The slab is Al36Rh36, 10.7 Å thick with its lowest 24 atoms held, in a cell of 0.76 nm² by 24.1 Å. Its k-mesh is 3×3 for structures and 4×4 shifted for energies, which are extrapolated from a Gaussian smearing of 0.2 eV, and have a dipole correction. The slab's runs have no spin, and each state was tested for a magnet from one start in rev-vdW-DF2. Against rev-vdW-DF2's, lengths are +1.1% in RPBE, +0.7% in BEEF-vdW, -0.5% in r²SCAN+rVV10. A depth is measured from the surface that a ball of radius 4 Å traces as it rolls over the film's nuclei. An atom is on the face where that is negative, shallow down to 2.15 Å, and deep from there to 4.3 Å.", "search": "PET-MAD relaxed 224 starts of the atom, on the face and under it, and found 6 minima that leave the other atoms on their sites. DFT relaxed the lowest few of each zone, and also started in up to three shallow holes where PET-MAD has no minimum. A zone's state is the lowest that ended there. Any structure in which whole planes of the film had slid was set aside, even if lower, since these values are for the unfaulted film. PET-MAD then tried 0 bands between near minima, and 0 pushes of the atom. A top is the highest saddle that DFT converged on the lowest route that was found between two states, and was followed down on both sides. A route may begin at any site on the face whose depth is less than −0.8 Å, since moves along the face are taken to be easier. A lower state or route may exist, and a hop this near the face needn't have the bulk's barrier.", "known_errors": ["Our check against measurements, mostly quoted ones, had only lone atoms in pure metals, with no halogen and only two on a lattice site. It added the interstitials' zero-point energies. For the deepest H's energy against the enthalpy of solution in the bulk, in 14 cases (H), rev-vdW-DF2 was off by a mean 0.11 eV (24% of their mean size), and by 21% in the changes between them, which met our mark. The first figure is 42% in RPBE, 52% in BEEF-vdW and 23% in r²SCAN+rVV10. For the face's state against the deepest, beside the enthalpy of segregation, in 15 cases (C, S, Si and H), rev-vdW-DF2 was off by a mean 0.29 eV (23% of their mean size), and by 56% in the changes between them, which missed our mark. The first figure is 25% in RPBE, 25% in BEEF-vdW and 30% in r²SCAN+rVV10. Those on a lattice site were off by 0.70 eV (50%) and 0.75 eV (79%), against measurements that we had marked beforehand as weak.", "For the barriers against measured ones, most of which are of diffusion in the bulk and were set beside the inner hop's, in 15 cases (C, H, N and O), rev-vdW-DF2 was off by a mean 0.24 eV (18% of their mean size), and by 34% in the changes between them, which missed our mark. The first figure is 17% in RPBE, 19% in BEEF-vdW and 19% in r²SCAN+rVV10.", "In random samples, the differences between a case's states and tops moved by a mean 0.01 eV (1% of their mean size) and at most 0.10 eV, in 174 cases, with two more k-points each way in rev-vdW-DF2. Lone atoms' formation energies then moved by a mean 0.01 eV (1% of their mean size) and at most 0.14 eV, in 171 cases. The Bader charges' grid wasn't tested.", "Our DFT code, a second code with its own datasets, differed on the energies between states and tops by a mean 0.02 eV (1% of their mean size) and at most 0.14 eV, in 122 cases, and in r²SCAN+rVV10 by a mean 0.02 eV (1% of their mean size) and at most 0.15 eV, in 122 cases. It didn't repeat the formation energies.", "On lattice sites, a larger slab moved those differences in rev-vdW-DF2 by a mean 0.11 eV (13% of their mean size) and at most 0.53 eV, in 18 cases, and the formation energies by a mean 0.09 eV (5% of their mean size) and at most 0.59 eV, in 20 cases.", "Between the atoms, a larger slab moved those differences in rev-vdW-DF2 by a mean 0.08 eV (4% of their mean size) and at most 0.37 eV, in 9 cases, and the formation energies by a mean 0.05 eV (4% of their mean size) and at most 0.20 eV, in 9 cases.", "With three times the starts, on the same potential, 1 of 119 states and 1 of 15 tops were new or over 0.05 eV lower."], "states": {"on the face": {"formation_energy_eV": {"from": "½ H2, in the gas", "rev-vdW-DF2": -0.46, "RPBE": -0.31, "BEEF-vdW": -0.25, "r²SCAN+rVV10": -0.56, "range": "0.31 eV, 78% of their mean size", "signs": "agree"}, "in_rev-vdW-DF2": {"depth_Å": -1.34, "height_over_the_clean_face's_outermost_atoms_Å": 0.91, "nearest_neighbours_Å": {"Rh": [1.85, 1.85], "Al": [1.99]}, "bader_charge_e": -0.33, "largest_move_of_a_film_atom_Å": 0.06, "strain_energy_of_the_film_without_its_guests_on_the_structures_mesh_eV": 0.05, "wavenumbers_cm-1": "547 816 1051", "it_and_its_neighbours_Å": "H 0.00 0.00 0.91; Rh -0.88 1.23 -0.15; Rh 0.09 -1.51 -0.16; Al 1.67 0.59 -0.02"}}, "shallow": {"formation_energy_eV": {"from": "½ H2, in the gas", "rev-vdW-DF2": 0.71, "RPBE": 0.86, "BEEF-vdW": 0.95, "r²SCAN+rVV10": 0.74, "range": "0.24 eV, 29% of their mean size", "signs": "agree"}, "energy_over_that_on_the_face_eV": {"rev-vdW-DF2": 1.16, "RPBE": 1.17, "BEEF-vdW": 1.2, "r²SCAN+rVV10": 1.3, "range": "0.14 eV, 12% of their mean size", "signs": "agree"}, "in_rev-vdW-DF2": {"depth_Å": 0.31, "height_over_the_clean_face's_outermost_atoms_Å": -0.58, "nearest_neighbours_Å": {"Rh": [1.71, 1.77], "Al": [1.9, 1.9]}, "bader_charge_e": -0.47, "largest_move_of_a_film_atom_Å": 0.26, "strain_energy_of_the_film_without_its_guests_on_the_structures_mesh_eV": 0.29, "wavenumbers_cm-1": "867 1043 1268", "it_and_its_neighbours_Å": "H 0.00 0.00 -0.58; Rh 1.57 0.55 -0.18; Rh -0.43 -0.16 -2.29; Al -1.01 1.43 0.17; Al 0.11 -1.74 0.17"}}, "deep": {"formation_energy_eV": {"from": "½ H2, in the gas", "rev-vdW-DF2": 1.1, "RPBE": 1.2, "BEEF-vdW": 1.31, "r²SCAN+rVV10": 1.15, "range": "0.21 eV, 18% of their mean size", "signs": "agree"}, "energy_over_that_on_the_face_eV": {"rev-vdW-DF2": 1.56, "RPBE": 1.51, "BEEF-vdW": 1.56, "r²SCAN+rVV10": 1.71, "range": "0.20 eV, 13% of their mean size", "signs": "agree"}, "in_rev-vdW-DF2": {"depth_Å": 2.65, "height_over_the_clean_face's_outermost_atoms_Å": -2.98, "nearest_neighbours_Å": {"Rh": [1.64, 1.65], "Al": [1.95, 1.97]}, "bader_charge_e": -0.38, "largest_move_of_a_film_atom_Å": 0.12, "strain_energy_of_the_film_without_its_guests_on_the_structures_mesh_eV": 0.28, "wavenumbers_cm-1": "643 756 1975", "it_and_its_neighbours_Å": "H 0.00 0.00 -2.98; Rh 1.35 0.46 -2.17; Rh -0.78 -0.29 -4.41; Al -1.28 1.20 -2.11; Al -0.23 -1.76 -2.11"}}}, "barriers": {"rates": "By transition-state theory for one atom, at kT/h over the highest in free energy of the top and the two states, with no tunnelling or count of equivalent paths. Only that atom vibrates, harmonically and as in rev-vdW-DF2, with modes under 50 cm⁻¹ raised to that. At a top it has the two modes across its own motion.", "°C": [200, 300, 400], "from the face to the shallow state": {"route": "PET-MAD had no route, so DFT searched from the straight line between the buried state and a near site on the face.", "inward": {"barrier_eV": {"rev-vdW-DF2": 1.2, "RPBE": 1.2, "BEEF-vdW": 1.2, "r²SCAN+rVV10": 1.31, "range": "0.11 eV, 9% of their mean size"}, "rev-vdW-DF2_zero_point_change_to_the_top_eV": 0.01, "rev-vdW-DF2_prefactor_at_300_°C_per_s": "7.8e+12", "log10_rate_constant_per_s": {"rev-vdW-DF2": [-0.1, 2.2, 3.8], "RPBE": [-0.1, 2.2, 3.9], "BEEF-vdW": [-0.4, 2.0, 3.7], "r²SCAN+rVV10": [-1.4, 1.2, 3.0], "range": [1.3, 1.0, 0.9]}}, "outward": {"barrier_eV": {"rev-vdW-DF2": 0.04, "RPBE": 0.02, "BEEF-vdW": 0.0, "r²SCAN+rVV10": 0.01, "range": "0.04 eV, of values near zero"}, "rev-vdW-DF2_zero_point_change_to_the_top_eV": -0.03, "rev-vdW-DF2_prefactor_at_300_°C_per_s": "1.0e+13", "log10_rate_constant_per_s": {"rev-vdW-DF2": [12.9, 13.0, 13.0], "RPBE": [13.0, 13.1, 13.1], "BEEF-vdW": [13.0, 13.1, 13.1], "r²SCAN+rVV10": [13.0, 13.1, 13.1], "range": [0.1, 0.1, 0.1]}}, "top_in_rev-vdW-DF2": {"depth_Å": -0.12, "height_over_the_clean_face's_outermost_atoms_Å": -0.24, "nearest_neighbours_Å": {"Rh": [1.68, 2.05], "Al": [1.82, 1.83]}, "bader_charge_e": -0.56, "largest_move_of_a_film_atom_Å": 0.27, "strain_energy_of_the_film_without_its_guests_on_the_structures_mesh_eV": 0.33, "wavenumbers_cm-1": "1284 1331", "it_and_its_neighbours_Å": "H 0.00 0.00 -0.24; Rh 1.59 0.55 -0.20; Al -1.00 1.48 0.11; Al 0.16 -1.79 0.11; Rh -0.38 -0.14 -2.25"}, "minima_on_its_two_sides_in_rev-vdW-DF2": {"outer": {"is": "on the face", "depth_Å": -1.59, "eV_against_the_top_on_the_structures_mesh": -1.09}, "inner": {"is": "shallow", "depth_Å": 0.3, "eV_against_the_top_on_the_structures_mesh": -0.03}}}, "from the shallow state to the deep state": {"route": "PET-MAD had no route, so DFT searched from the straight line between the two states.", "inward": {"barrier_eV": {"rev-vdW-DF2": 0.62, "RPBE": 0.57, "BEEF-vdW": 0.56, "r²SCAN+rVV10": 0.63, "range": "0.07 eV, 12% of their mean size"}, "rev-vdW-DF2_zero_point_change_to_the_top_eV": -0.02, "rev-vdW-DF2_prefactor_at_300_°C_per_s": "9.9e+12", "log10_rate_constant_per_s": {"rev-vdW-DF2": [6.5, 7.7, 8.5], "RPBE": [7.1, 8.1, 8.9], "BEEF-vdW": [7.1, 8.2, 8.9], "r²SCAN+rVV10": [6.4, 7.6, 8.4], "range": [0.7, 0.6, 0.5]}}, "outward": {"barrier_eV": {"rev-vdW-DF2": 0.22, "RPBE": 0.23, "BEEF-vdW": 0.2, "r²SCAN+rVV10": 0.22, "range": "0.03 eV, 14% of their mean size"}, "rev-vdW-DF2_zero_point_change_to_the_top_eV": -0.03, "rev-vdW-DF2_prefactor_at_300_°C_per_s": "8.5e+12", "log10_rate_constant_per_s": {"rev-vdW-DF2": [10.8, 11.2, 11.5], "RPBE": [10.7, 11.1, 11.4], "BEEF-vdW": [11.0, 11.4, 11.6], "r²SCAN+rVV10": [10.9, 11.3, 11.5], "range": [0.3, 0.3, 0.2]}}, "top_in_rev-vdW-DF2": {"depth_Å": 1.92, "height_over_the_clean_face's_outermost_atoms_Å": -2.3, "nearest_neighbours_Å": {"Rh": [1.66, 2.05, 2.09], "Al": [1.79, 1.79]}, "bader_charge_e": -0.45, "largest_move_of_a_film_atom_Å": 0.21, "strain_energy_of_the_film_without_its_guests_on_the_structures_mesh_eV": 0.38, "wavenumbers_cm-1": "1445 1488", "it_and_its_neighbours_Å": "H 0.00 0.00 -2.30; Rh 1.56 0.55 -2.27; Al -1.10 1.40 -2.16; Al 0.03 -1.78 -2.16; Rh -0.47 -0.17 -4.30; Rh -0.47 -0.17 -0.28"}, "minima_on_its_two_sides_in_rev-vdW-DF2": {"outer": {"is": "shallow", "depth_Å": 0.29, "eV_against_the_top_on_the_structures_mesh": -0.61}, "inner": {"is": "deep", "depth_Å": 2.65, "eV_against_the_top_on_the_structures_mesh": -0.22}}}}, "run_times": ["rev-vdW-DF2 single points on a crystal at several volumes in VASP (2 atoms): 419 s on 16 vCPUs (AMD EPYC).", "RPBE single points on a crystal at several volumes in VASP (2 atoms): 27 s on 16 vCPUs (AMD EPYC).", "BEEF-vdW single points on a crystal at several volumes in VASP (2 atoms): 402 s on 16 vCPUs (AMD EPYC).", "r²SCAN+rVV10 single points on a crystal at several volumes in VASP (2 atoms): 111 s on 16 vCPUs (AMD EPYC).", "a search with the learned potential PET-MAD, 4 runs (72 to 73 atoms): 32 to 413 s each on 16 vCPUs (AMD EPYC).", "rev-vdW-DF2 relaxation of a slab in VASP, with the learned potential PET-MAD choosing the steps, 9 runs (72 to 73 atoms): 721 to 1,521 s each on 16 vCPUs (AMD EPYC, Intel Xeon).", "rev-vdW-DF2 single point on a slab in VASP, with Bader's charges by critic2, 9 runs (72 to 73 atoms): 408 to 999 s each on 16 vCPUs (AMD EPYC, Intel Xeon).", "RPBE, BEEF-vdW and r²SCAN+rVV10 single points on a slab in VASP, 5 runs (72 to 73 atoms): 3,312 to 4,719 s each on 16 vCPUs (AMD EPYC, Intel Xeon).", "rev-vdW-DF2 test for spin in VASP (72 atoms): 9,857 s on 16 vCPUs (AMD EPYC).", "rev-vdW-DF2 test for spin, force constants of a guest, and single point without it in VASP, 5 runs (73 atoms): 4,792 to 14,725 s each on 16 vCPUs (AMD EPYC, Intel Xeon).", "RPBE, BEEF-vdW and r²SCAN+rVV10 single points on a slab in VASP (73 atoms): 2,966 s on 32 vCPUs (AMD EPYC).", "rev-vdW-DF2 band between two minima in VASP, with the learned potential PET-MAD choosing the steps, 2 runs (73 atoms): 5,300 to 8,508 s each on 32 vCPUs (Intel Xeon).", "rev-vdW-DF2 relaxation of a molecule, and its single points in four functionals, in VASP (2 atoms): 132 s on 16 vCPUs (AMD EPYC)."]}